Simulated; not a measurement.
{"material": "Pm-3m FeCo(110) on Pm-3n V₃Sb(110)", "family": "joints between two conductors", "design": {"substrate": "V3Sb", "film": "FeCo", "fit": 1}, "method": "One abrupt interface between two stoichiometric slabs in vacuum, at 0 K, with the film strained to the substrate. Indices are on the axes of each space group's standard setting. Each crystal was relaxed beforehand in r²SCAN+rVV10 in VASP. The learned potential PET-MAD ranked its faces and endings, and with D3 chose the arrangement, and but for magnetic metals and some other magnets set the film's thinning and inner displacements and each slab's far face, which DFT holds as they are. r²SCAN+rVV10 in our DFT code (PAW, 480 eV, dipole correction) relaxed up to 6 Å on each side of the interface, and the same atoms of each slab alone, for up to three pairs of endings. The values are those of the pair with the highest work of separation less the cost of its two cuts, which is the potential's less what the bare slabs gain in DFT.", "check_against_measurements": {"summary": "The works were compared with published values for 30 pairs. The 6 pairs of solid elements, whose values rest on estimated surface energies, were 0.27 J/m² off (root mean square), but the 24 of a metal on a carbide, nitride or boride, mostly measured as liquid drops and then raised by 28% (the median by which the solid metals' calculated surface energies exceed their liquids' measured surface tensions), were 1.3 J/m² too high on average, and their differences hardly beat predicting none (1.15 against 1.26 J/m²). The work functions of 41 faces, nearly all of elements, were 0.31 eV off, and 0.11 eV too low on average. Works between other compounds, and the distance, are unchecked. About a fifth of the library was added after this comparison: most of its magnets, ordered alloys and semimetals, every crystal of over 24 atoms, and those with Pr, Nd or a noble gas.", "properties": {"work of separation": {"bar": "missed, with an error in a change of 1.18 J/m², against a bar of 0.45 and 1.44 for predicting no change", "least_change_taken_as_resolved": "1.45 J/m²"}, "contact potential": {"bar": "missed, with an error in a change of 0.41 eV, against a bar of 0.30 and 0.82 for predicting no change", "least_change_taken_as_resolved": "0.45 eV"}}}, "warnings": ["Nothing tests how far the two crystals would react in time, or whether this interface could be grown. Other faces, endings or oxygen contents can give very different values."], "substrate": {"formula": "V3Sb", "space_group": "Pm-3n", "lattice_lengths_A": [4.899, 4.899, 4.899], "face": "(110)", "cells_in_the_ending": 1, "outer_planes_before_relaxing": "V₂, V₂ at 0.9 Å, V₂ at 1.7 Å, Sb₂ at 2.6 Å", "on_the_relaxed_bare_face": "each element's outermost atom lies at a depth of 0.0 Å for V and 2.5 Å for Sb", "bare_work_function_eV": 3.86}, "film": {"formula": "FeCo", "space_group": "Pm-3m", "lattice_lengths_A": [2.828, 2.828, 2.828], "face": "(110)", "cells_in_the_ending": 1, "outer_planes_before_relaxing": "FeCo, FeCo at 2.0 Å", "on_the_relaxed_bare_face": "each element's outermost atom lies at a depth of 0.0 Å for Fe and 0.1 Å for Co", "note": "The lattice lengths are the unstrained crystal's, and the bare levels the strained film's.", "bare_work_function_eV": 5.03}, "fit": "3 cells of FeCo(110) on 1 of V₃Sb(110), with [1-11] along [001], in 33.9 Å² and 68 atoms; the film is strained by +0.0% and +0.0% in the plane and +0.0% along its normal", "values": {"work_of_separation_J_per_m2": 4.98, "shortest_distance_across_A": 2.27, "contact_potential_eV": 1.17}, "standard_errors": {}, "definitions": {"work_of_separation_J_per_m2": "The energy to part the interface into two relaxed slabs, with the film still strained.", "shortest_distance_across_A": "The shortest distance between an atom of the substrate and one of the film.", "contact_potential_eV": "The film's work function less the substrate's, on the bare faces that join."}, "search": ["the learned potential PET-MAD, with D3's dispersion, relaxed 30 placings of 3 pairs of endings, and has a work of separation of 5.91 J/m² for this one", "V₃Sb ends, before relaxing and in one cell of its face, in V₂, V₂ at 0.9 Å, V₂ at 1.7 Å, Sb₂ at 2.6 Å", "FeCo ends, before relaxing and in one cell of its face, in FeCo, FeCo at 2.0 Å", "the potential has no spin, and was given Cr in place of Fe and Ni in place of Co", "in the search, ferromagnetic FeCo kept its bulk's structure throughout"], "other_endings": [], "bonding": "shortest distance across 2.27 Å (Fe–V, the film's atom first); contacts within 1.17 times their covalent radii and 0.7 Å of both atoms' shortest: Fe–V 17.7 per nm² at 2.27–2.68 Å, Co–V 29.5 per nm² at 2.40–3.25 Å", "structure": {"cell_A": [[4.899, 0.0, 0.0], [0.0, 6.928, 0.0], [0.0, 0.0, 38.4]], "symbols": "Sb Sb V V V V V V Sb Sb V V V V V V Sb Sb V V V V V V Sb Sb V V V V V V Fe Co Fe Co Fe Co Fe Co Fe Co Fe Co Fe Co Fe Co Fe Co Fe Co Fe Co Fe Co Fe Co Fe Co Fe Co Fe Co Fe Co Fe Co", "substrate_atoms": 32, "positions_from_the_learned_potential_A": [[0.0, 0.01, 7.01], [2.45, 3.45, 7.02], [2.45, 6.1, 7.93], [4.9, 4.29, 7.93], [1.22, 1.73, 8.81], [3.68, 1.73, 8.81], [2.45, 4.38, 9.59], [4.9, 6.01, 9.59], [4.9, 3.47, 10.51], [2.45, 6.93, 10.51], [2.45, 2.59, 11.34], [0.0, 0.88, 11.34], [1.22, 5.2, 12.21], [3.67, 5.2, 12.21], [2.45, 0.87, 13.08], [0.0, 2.6, 13.08], [0.0, 0.0, 13.94], [2.45, 3.46, 13.94], [2.45, 6.05, 14.78], [0.0, 4.34, 14.78], [1.23, 1.73, 15.65], [3.67, 1.73, 15.66], [2.45, 4.3, 16.53], [4.89, 6.09, 16.53], [0.01, 3.49, 17.31], [2.44, 6.9, 17.31], [2.45, 2.67, 18.4], [0.0, 0.8, 18.4], [1.23, 5.2, 19.23], [3.68, 5.2, 19.18], [2.54, 0.67, 19.79], [4.8, 2.8, 19.79], [0.41, 0.58, 31.39], [4.49, 2.89, 31.39], [3.67, 1.73, 29.39], [1.22, 1.73, 29.39], [0.41, 0.58, 27.39], [4.49, 2.89, 27.39], [3.67, 1.73, 25.39], [1.22, 1.73, 25.39], [0.41, 0.58, 23.39], [4.49, 2.89, 23.39], [3.67, 1.73, 21.39], [1.22, 1.73, 21.39], [2.04, 2.89, 31.39], [1.22, 5.2, 31.39], [0.41, 4.04, 29.39], [2.86, 4.04, 29.39], [2.04, 2.89, 27.39], [1.22, 5.2, 27.39], [0.41, 4.04, 25.39], [2.86, 4.04, 25.39], [2.04, 2.89, 23.39], [1.22, 5.2, 23.39], [0.41, 4.04, 21.39], [2.86, 4.04, 21.39], [3.67, 5.2, 31.39], [2.86, 0.58, 31.39], [2.04, 6.35, 29.39], [4.49, 6.35, 29.39], [3.67, 5.2, 27.39], [2.86, 0.58, 27.39], [2.04, 6.35, 25.39], [4.49, 6.35, 25.39], [3.67, 5.2, 23.39], [2.86, 0.58, 23.39], [2.04, 6.35, 21.39], [4.49, 6.35, 21.39]], "relaxed_positions_A": [[0.0, 0.01, 7.01], [2.45, 3.45, 7.02], [2.45, 6.1, 7.93], [4.9, 4.29, 7.93], [1.22, 1.73, 8.81], [3.68, 1.73, 8.81], [2.45, 4.38, 9.59], [4.9, 6.01, 9.59], [4.9, 3.47, 10.51], [2.45, 6.93, 10.51], [2.45, 2.59, 11.34], [0.0, 0.88, 11.34], [1.22, 5.2, 12.21], [3.67, 5.2, 12.21], [2.45, 0.87, 13.08], [0.0, 2.6, 13.08], [0.0, 0.0, 13.94], [2.45, 3.46, 13.94], [2.46, 6.06, 14.84], [-0.01, 4.34, 14.84], [1.22, 1.73, 15.66], [3.67, 1.73, 15.67], [2.45, 4.3, 16.55], [4.89, 6.09, 16.55], [0.02, 3.48, 17.39], [2.43, 6.91, 17.39], [2.47, 2.68, 18.47], [-0.02, 0.78, 18.47], [1.22, 5.2, 19.28], [3.67, 5.19, 19.26], [2.42, 0.79, 19.89], [4.93, 2.68, 19.9], [0.41, 0.57, 31.58], [4.49, 2.88, 31.58], [3.67, 1.73, 29.58], [1.22, 1.73, 29.58], [0.41, 0.57, 27.58], [4.49, 2.88, 27.58], [3.67, 1.73, 25.58], [1.22, 1.73, 25.58], [0.39, 0.55, 23.58], [4.49, 2.91, 23.61], [3.67, 1.73, 21.7], [1.22, 1.73, 21.75], [2.04, 2.88, 31.58], [1.22, 5.19, 31.58], [0.41, 4.04, 29.58], [2.86, 4.04, 29.58], [2.04, 2.88, 27.58], [1.22, 5.19, 27.58], [0.41, 4.04, 25.58], [2.86, 4.05, 25.58], [2.05, 2.91, 23.58], [1.22, 5.19, 23.6], [0.37, 4.14, 21.59], [2.83, 3.98, 21.43], [3.67, 5.19, 31.58], [2.86, 0.57, 31.58], [2.04, 6.35, 29.58], [4.49, 6.35, 29.58], [3.67, 5.19, 27.58], [2.86, 0.57, 27.58], [2.04, 6.34, 25.58], [4.48, 6.34, 25.58], [3.67, 5.19, 23.51], [2.85, 0.55, 23.61], [2.07, 6.25, 21.59], [4.51, 6.41, 21.43]], "largest_force_eV_per_A": 0.056}, "run_times": ["structure search with the learned potential PET-MAD and D3 (68 atoms): 178 s on 16 vCPUs (AMD EPYC).", "r²SCAN+rVV10 relaxation of a slab in our DFT code, 3 runs (32 to 68 atoms): 80 to 927 s each on 16 vCPUs (AMD EPYC).", "r²SCAN+rVV10 single point of a slab in our DFT code (68 atoms): 604 s on 60 vCPUs (Intel Xeon).", "r²SCAN+rVV10 single point of a slab in our DFT code, 2 runs (32 to 36 atoms): 44 to 123 s each on 16 vCPUs (AMD EPYC).", "r²SCAN+rVV10 single point of a slab in our DFT code, with no result as it stopped with an error, 2 runs: 807 to 862 s each on 16 vCPUs (AMD EPYC)."]}